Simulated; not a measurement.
{"formula": "HoPO4", "space_group": "I4_1/amd", "property": "the elastic constants, and the bulk, shear and Young's moduli", "method": {"name": "small strains, starting from the crystal as relaxed in optB88-vdW", "program": "VASP 6.6.1", "run_in": "optB88-vdW", "as_run": ["VASP strained the relaxed crystal, in optB88-vdW."], "in_general": "The cell is strained slightly along each independent direction, its atoms are relaxed, and the elastic constants are read from the stresses, in the ground state's own method and magnetic order. The moduli are Hill's means for a dense polycrystal at 0 K. They say how a perfect crystal gives at first, and nothing of when it yields or breaks. Our DFT code, VASP or ABINIT gives the forces and stresses, and our own scripts fit the constants to them. Outside our DFT code they also relax the atoms, and they correct VASP's stress for its cutoff.", "caveats": ["Our PAW files hold the 4f electrons of Ho in the core, as those of a trivalent ion, so its 4f moments and levels are left out unless a method treats that shell by name."]}, "notes": ["VASP strained the relaxed crystal, in optB88-vdW."], "caution": "Some of these results are doubtful; see the notes after them.", "structure": {"origin_choice": 2, "cell": {"a": 6.888, "c": 6.044}, "sites": [["Ho", "4a", 0, 0.75, 0.125], ["P", "4b", 0, 0.25, 0.375], ["O", "16h", 0, 0.0741, 0.2143]], "relaxed_in": "optB88-vdW", "starting_structure": "a measured one from the Crystallography Open Database"}, "values": {"bulk_modulus_in_GPa": 152, "shear_modulus_in_GPa": 66, "Young's_modulus_in_GPa": 174}, "notes_on_the_results": {"notes": ["Elastic constants in GPa (atoms relaxed under strains of about 1%, x along a and y in the plane of a and b): C₁₁ = 288, C₁₂ = 30.9, C₁₃ = 99.8, C₃₃ = 369, C₄₄ = 76.9, C₆₆ = 18.1.", "A polycrystal, by Hill's mean: bulk modulus 152 GPa, shear modulus 66.3 GPa, Young's modulus 174 GPa, Poisson's ratio 0.31. The crystal is so anisotropic that the mean is only a rough guide, since Reuss's and Voigt's bounds put the shear modulus between 50.6 and 82.0 GPa."]}, "run_times": {"this_calculation": ["The learned potential PET-OMat, finite-difference Hessian to precondition DFT's relaxation, 4 runs (12 atoms): 9 to 15 s each on 4 vCPUs (AMD EPYC), summing to 45 s.", "VASP, optB88-vdW relaxation in a fixed cell for the elastic constants, 4 runs (12 atoms, 5×5×5 k-mesh): from 1.8 min (3 steps) to 2.0 min (2 steps) on 16 vCPUs (AMD EPYC), summing to 7.5 min.", "Together these used 2.0 vCPU-hours."]}}